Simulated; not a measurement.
{"material": "amorphous SiO₂/largely crystalline HfO₂ with an oxide layer of 75% Lu and 25% Nb", "family": "dipole layers between amorphous silica and largely crystalline hafnia", "design": {"dopant": "Lu", "codopant": "Nb", "share": 25}, "added_cations_1e14_per_cm2": {"Lu": 5.44, "Nb": 1.81}, "method": "Learned potentials made this structure. NEP89 quenched the two films, and PET-MAD relaxed them, and then, with every mass set to 25 u, melted the middle of the stack at 5000 K, held it at 3200 K for 4.5 ps, cooled it to 1400 K in 9 ps and then to 100 K, and relaxed it. r²SCAN at 500 eV (PAW, Γ point, dipole correction) then relaxed it for up to 12 steps, towards 0.12 eV/Å. Atoms tagged 0 stayed where the potentials put them, and those tagged 2 moved as one body. The undoped stacks' and crystalline oxides' values were calculated beforehand in the DFT code, with the same PAW files. A threshold shift is the vacuum step of a blank, which is the same stack with a layer of HfO₂, less this stack's.", "check_against_measurements": "This method missed its check: for six elements, differences between mean shifts were 0.32 V off, where 0.25 was allowed and predicting no change gives 0.44. That supports a large change's direction, and not its size. The other quantities are unchecked. No measured shift was compared for Lu. No measured shift was compared for Nb.", "limits": "There is no silicon channel, gate metal or fixed charge, and the layer was put at the interface by hand. The potentials have no explicit long-range electrostatics. PET-MAD's energies favour large dipoles more than r²SCAN's do, so it probably exaggerates differences between layers. The slab's free faces can set its gap. The melt's height is fixed by an assumed volume for each oxide, which the added thickness mostly repeats.", "note": "This is one small glass. Its step scatters from glass to glass by 0.6 to 1.2 V, depending on the layer, so only the mean of many is a prediction. A state's shares are as the DFT code divides it among the atoms, and another division would give other shares.", "zero_of_the_shifts": "The blank only adds HfO₂ to HfO₂, which should shift nothing, yet its vacuum step lies 0.26 ± 0.05 V from that of the stack with no layer, for an unknown cause. So the zero of these shifts is unsure by about that much, and those from the blank were mostly more negative than the measured ones. This layer's mean shift is negative from the blank and positive from the stack with no layer, so the calculation doesn't show which way it moves a threshold.", "threshold_shift_of_all_cells_V": {"mean": -0.088, "standard_error": 0.078, "cells": 126, "mean_from_the_stack_with_no_layer": 0.186}, "r2SCAN": {"vacuum_step_hafnia_less_silica_eV": -1.853, "slab_gap_eV": 3.512, "highest_filled_state_shares": {"O": 0.9, "Si": 0.04, "Hf": 0.0, "Nb": 0.0, "Lu": 0.06}, "lowest_empty_state_shares": {"O": 0.31, "Si": 0.0, "Hf": 0.02, "Nb": 0.63, "Lu": 0.03}, "threshold_shift_V": 0.36, "largest_force_left_eV_per_angstrom": 0.205, "dopants": {"Lu": {"effective_coordination_number": 5.33, "oxygen_bond_angstrom": 2.201, "share_of_its_oxygens_on_Si": 0.32, "share_of_its_oxygens_on_Hf": 0.64}, "Nb": {"effective_coordination_number": 4.18, "oxygen_bond_angstrom": 1.915, "share_of_its_oxygens_on_Si": 0.11, "share_of_its_oxygens_on_Hf": 0.44}}, "Si_O_Si_bridges": 41, "oxygens_on_one_Si": 14, "O_O_bonds": 0}, "HSE06_on_that_structure": {"vacuum_step_hafnia_less_silica_eV": -1.953, "slab_gap_eV": 4.734}, "structure_from_the_learned_potentials": {"cell_angstrom": [10.5, 10.5, 29.0], "elements": "O Si Si O O Si Si O O Si O O Si O O O O O Si O O O O O O O O O Si O O Si O O O Si Si O O O Si O O O Si O O Si O O Si Si Si O Si O O O O Si O O Si Si Si O Si Si O O O O Hf Hf O Hf Hf O O O Hf Hf O O O O O O O O O O Hf O O O Hf Hf Hf O O O O O O Hf O Hf O O O O O O O O O Hf Hf Hf O O O Hf O O O Hf O O Hf Hf Hf O O Hf O O Hf O O Hf O Hf Nb Lu O Lu Lu Lu Nb Lu O O Lu O O O O O O O O O O O", "tags": "1000101111101001001100001010101011101111000010000101110001101010001001101211121122121222121222211212211122211212112222212111111212112122221111221111111111111111111111", "positions_angstrom": [[9.006, 0.478, 11.818], [2.773, 7.508, 5.9], [5.548, 6.995, 6.704], [3.584, 1.217, 7.645], [0.054, 0.11, 9.813], [3.217, 6.475, 8.41], [9.775, 5.155, 10.461], [10.289, 1.46, 17.071], [4.003, 10.447, 9.882], [4.943, 9.903, 11.092], [7.681, 2.596, 9.065], [2.497, 7.604, 7.499], [0.053, 0.181, 11.449], [8.548, 8.969, 5.742], [0.393, 4.509, 6.478], [9.915, 10.054, 15.314], [6.854, 7.806, 7.216], [10.115, 5.268, 8.841], [3.718, 1.43, 9.258], [8.698, 8.565, 11.015], [9.142, 8.653, 8.312], [6.147, 5.694, 5.942], [2.276, 0.732, 5.512], [8.913, 0.657, 7.279], [10.447, 3.849, 11.045], [10.33, 0.14, 5.134], [2.594, 2.286, 9.989], [8.212, 4.478, 7.186], [3.446, 10.393, 15.879], [4.796, 1.503, 5.362], [8.163, 5.508, 10.65], [2.027, 4.667, 6.432], [3.21, 6.518, 10.026], [7.655, 1.233, 19.637], [5.182, 2.035, 9.593], [0.05, 9.358, 8.732], [6.141, 3.208, 9.153], [3.356, 3.461, 13.137], [6.471, 10.252, 11.576], [5.108, 8.359, 10.615], [6.69, 4.342, 6.643], [7.545, 0.778, 5.018], [4.416, 7.71, 5.747], [2.776, 3.269, 6.022], [7.942, 10.044, 10.981], [5.593, 3.934, 7.785], [2.401, 5.958, 5.464], [9.656, 5.201, 7.294], [9.346, 6.672, 6.683], [4.106, 10.25, 12.418], [8.824, 0.057, 5.747], [9.163, 0.742, 16.119], [10.241, 7.964, 11.027], [0.631, 8.174, 9.675], [1.202, 10.078, 5.84], [2.55, 5.073, 7.92], [4.798, 6.534, 8.064], [10.379, 6.427, 11.358], [5.355, 6.131, 11.744], [6.364, 1.635, 5.775], [5.995, 4.262, 10.324], [6.475, 1.238, 7.358], [6.779, 5.15, 11.392], [3.366, 1.736, 6.129], [7.773, 1.135, 8.341], [0.888, 9.844, 7.43], [4.178, 7.173, 11.166], [8.456, 7.984, 7.008], [6.737, 3.186, 5.53], [3.164, 7.748, 12.277], [7.73, 10.499, 9.454], [1.851, 8.677, 5.246], [4.175, 3.303, 19.816], [4.46, 2.09, 23.556], [6.745, 2.636, 17.697], [7.869, 8.041, 19.968], [3.905, 7.523, 15.971], [2.709, 0.942, 23.98], [1.219, 0.952, 12.217], [0.145, 8.244, 17.878], [2.707, 10.008, 22.453], [6.212, 10.006, 22.451], [6.944, 4.53, 12.846], [4.46, 3.343, 21.974], [4.603, 9.353, 15.499], [6.212, 8.633, 23.921], [9.71, 8.632, 23.932], [7.971, 8.595, 21.969], [6.314, 9.515, 20.148], [2.708, 6.194, 23.981], [6.088, 4.222, 20.212], [4.46, 0.618, 22.165], [9.707, 4.752, 22.457], [7.959, 5.871, 22.161], [6.211, 0.941, 23.979], [4.468, 4.525, 18.221], [0.779, 8.529, 19.796], [4.459, 7.341, 23.553], [6.265, 5.694, 18.455], [0.952, 8.595, 21.969], [7.962, 3.345, 21.972], [2.451, 2.44, 18.904], [10.275, 6.863, 15.63], [9.424, 9.662, 20.271], [0.959, 0.622, 22.164], [2.706, 4.754, 22.459], [4.458, 5.868, 22.166], [2.934, 0.479, 18.687], [9.79, 2.612, 19.522], [6.211, 3.383, 23.927], [2.238, 6.502, 16.519], [7.962, 0.622, 22.161], [2.07, 3.81, 16.274], [4.593, 7.014, 17.884], [0.959, 3.344, 21.977], [2.706, 8.634, 23.921], [6.21, 6.193, 23.98], [7.962, 2.088, 23.554], [6.21, 4.755, 22.456], [7.84, 3.167, 19.851], [4.461, 8.593, 21.969], [4.492, 9.604, 18.289], [7.601, 7.35, 18.096], [2.429, 9.501, 13.02], [0.941, 0.002, 19.076], [9.7, 7.148, 19.976], [8.182, 4.863, 18.869], [7.961, 7.341, 23.552], [0.838, 5.287, 18.456], [9.705, 3.381, 23.931], [9.52, 0.692, 18.922], [0.644, 8.628, 16.003], [0.956, 7.342, 23.553], [4.701, 1.424, 19.471], [9.706, 6.189, 23.981], [9.71, 10.003, 22.454], [9.71, 0.938, 23.982], [0.957, 5.869, 22.165], [4.506, 8.351, 19.796], [7.049, 5.081, 16.495], [2.919, 9.775, 20.36], [2.762, 5.763, 18.486], [2.71, 3.383, 23.932], [0.959, 2.088, 23.559], [7.049, 3.314, 16.035], [4.981, 4.778, 13.518], [8.281, 1.898, 15.379], [6.173, 0.434, 18.331], [3.316, 2.612, 15.082], [1.743, 3.033, 11.725], [0.829, 5.155, 15.474], [9.497, 6.274, 17.792], [5.443, 3.201, 15.089], [8.249, 0.066, 17.343], [0.693, 3.238, 17.972], [3.959, 1.188, 16.732], [2.718, 0.553, 14.565], [6.09, 6.926, 20.112], [9.906, 4.341, 16.392], [4.705, 6.271, 14.859], [2.179, 8.399, 14.672], [0.475, 9.11, 12.033], [2.868, 4.767, 20.323], [0.941, 4.577, 13.817], [2.297, 9.752, 16.884], [2.556, 7.432, 19.556]]}, "structure_after_r2SCAN": {"cell_angstrom": [10.5, 10.5, 29.0], "elements": "O Si Si O O Si Si O O Si O O Si O O O O O Si O O O O O O O O O Si O O Si O O O Si Si O O O Si O O O Si O O Si O O Si Si Si O Si O O O O Si O O Si Si Si O Si Si O O O O Hf Hf O Hf Hf O O O Hf Hf O O O O O O O O O O Hf O O O Hf Hf Hf O O O O O O Hf O Hf O O O O O O O O O Hf Hf Hf O O O Hf O O O Hf O O Hf Hf Hf O O Hf O O Hf O O Hf O Hf Nb Lu O Lu Lu Lu Nb Lu O O Lu O O O O O O O O O O O", "tags": "1000101111101001001100001010101011101111000010000101110001101010001001101211121122121222121222211212211122211212112222212111111212112122221111221111111111111111111111", "positions_angstrom": [[8.875, 0.359, 11.838], [2.773, 7.508, 5.9], [5.548, 6.995, 6.704], [3.584, 1.217, 7.645], [-0.008, 0.076, 9.836], [3.217, 6.475, 8.41], [9.718, 5.104, 10.449], [9.488, 0.611, 17.014], [4.052, 10.342, 9.82], [4.816, 9.726, 11.102], [7.676, 2.594, 9.062], [2.497, 7.604, 7.499], [-0.064, 0.139, 11.475], [8.548, 8.969, 5.742], [0.393, 4.509, 6.478], [9.152, 9.19, 15.256], [6.854, 7.806, 7.216], [10.115, 5.268, 8.841], [3.733, 1.346, 9.263], [8.628, 8.489, 10.954], [9.142, 8.653, 8.312], [6.147, 5.694, 5.942], [2.276, 0.732, 5.512], [8.913, 0.657, 7.279], [10.374, 3.772, 10.962], [10.33, 0.14, 5.134], [2.59, 2.134, 10.037], [8.212, 4.478, 7.186], [2.879, 9.848, 15.894], [4.796, 1.503, 5.362], [8.121, 5.415, 10.764], [2.027, 4.667, 6.432], [3.193, 6.396, 10.032], [6.82, 0.465, 19.579], [5.174, 1.999, 9.596], [0.05, 9.358, 8.732], [6.121, 3.177, 9.14], [3.133, 3.153, 13.285], [6.347, 10.091, 11.571], [4.997, 8.171, 10.692], [6.69, 4.342, 6.643], [7.545, 0.778, 5.018], [4.416, 7.71, 5.747], [2.776, 3.269, 6.022], [7.827, 9.955, 10.963], [5.593, 3.934, 7.785], [2.401, 5.958, 5.464], [9.656, 5.201, 7.294], [9.346, 6.672, 6.683], [3.839, 9.965, 12.359], [8.824, 0.057, 5.747], [8.378, -0.133, 16.055], [10.172, 7.913, 10.97], [0.622, 8.152, 9.661], [1.202, 10.078, 5.84], [2.55, 5.073, 7.92], [4.798, 6.534, 8.064], [10.342, 6.384, 11.328], [5.308, 5.938, 11.878], [6.364, 1.635, 5.775], [5.954, 4.245, 10.295], [6.475, 1.238, 7.358], [6.732, 4.983, 11.475], [3.366, 1.736, 6.129], [7.773, 1.135, 8.341], [0.888, 9.844, 7.43], [4.141, 6.94, 11.243], [8.456, 7.984, 7.008], [6.737, 3.186, 5.53], [3.102, 7.367, 12.403], [7.662, 10.498, 9.457], [1.851, 8.677, 5.246], [3.346, 2.528, 19.719], [3.576, 1.236, 23.484], [6.329, 2.074, 17.638], [7.024, 7.271, 19.892], [3.217, 6.882, 15.955], [1.825, 0.087, 23.908], [0.994, 0.982, 12.265], [-0.548, 7.502, 17.738], [1.823, 9.153, 22.38], [5.328, 9.151, 22.379], [6.849, 4.224, 12.865], [3.576, 2.488, 21.902], [3.902, 8.71, 15.378], [5.328, 7.779, 23.849], [8.826, 7.778, 23.86], [7.087, 7.74, 21.897], [5.435, 8.724, 20.095], [1.824, 5.34, 23.909], [5.231, 3.406, 20.122], [3.576, -0.236, 22.093], [8.823, 3.898, 22.385], [7.075, 5.016, 22.089], [5.327, 0.086, 23.907], [3.66, 3.729, 18.084], [-0.053, 7.751, 19.694], [3.575, 6.486, 23.481], [5.464, 4.93, 18.378], [0.068, 7.74, 21.897], [7.078, 2.49, 21.9], [1.639, 1.651, 18.745], [9.533, 6.095, 15.532], [8.568, 8.877, 20.206], [0.075, -0.233, 22.092], [1.822, 3.899, 22.387], [3.574, 5.013, 22.094], [2.104, -0.313, 18.671], [8.973, 1.873, 19.376], [5.327, 2.528, 23.855], [1.526, 5.8, 16.354], [7.078, -0.233, 22.089], [1.336, 3.042, 16.146], [3.756, 6.237, 17.887], [0.074, 2.489, 21.905], [1.821, 7.779, 23.849], [5.325, 5.338, 23.908], [7.078, 1.234, 23.482], [5.325, 3.9, 22.384], [7.031, 2.424, 19.731], [3.577, 7.738, 21.897], [3.655, 8.796, 18.189], [6.713, 6.714, 18.023], [2.276, 9.045, 13.109], [0.11, -0.756, 19.061], [8.88, 6.406, 19.8], [7.396, 4.252, 18.998], [7.077, 6.486, 23.48], [-0.003, 4.509, 18.052], [8.821, 2.526, 23.858], [8.675, -0.078, 18.869], [-0.024, 7.844, 15.867], [0.072, 6.487, 23.481], [3.867, 0.639, 19.457], [8.822, 5.334, 23.909], [8.826, 9.148, 22.382], [8.825, 0.083, 23.91], [0.073, 5.015, 22.093], [3.678, 7.534, 19.722], [6.595, 4.556, 16.585], [2.074, 8.94, 20.287], [1.928, 4.98, 18.355], [1.825, 2.529, 23.86], [0.075, 1.233, 23.487], [6.856, 2.764, 16.005], [4.84, 4.357, 13.564], [7.56, 1.02, 15.286], [5.334, -0.31, 18.238], [3.033, 2.16, 15.156], [1.624, 2.917, 11.722], [0.088, 4.411, 15.414], [8.575, 5.578, 17.641], [5.226, 2.748, 15.063], [7.438, -0.756, 17.289], [-0.1, 2.394, 17.804], [3.594, 0.534, 16.749], [2.316, 0.122, 14.567], [5.262, 6.121, 20.058], [8.975, 3.432, 16.095], [4.24, 5.675, 15.003], [1.585, 7.816, 14.614], [0.404, 9.038, 12.02], [1.977, 3.95, 20.18], [0.445, 4.13, 13.736], [1.584, 9.297, 16.769], [1.692, 6.611, 19.461]]}, "run_times": ["melt and quench of 2 cells with the learned potential PET-MAD, 64 runs (166 atoms): 3,004 to 6,030 s each on 4 vCPUs (AMD EPYC).", "r²SCAN relaxation, 127 runs (166 atoms): 113 to 1,209 s each on 16 vCPUs (AMD EPYC, Intel Xeon).", "HSE06 single point, 4 runs (166 atoms): 428 to 587 s each on 16 vCPUs (AMD EPYC)."]}